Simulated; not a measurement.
{"step": "H2O* → OH* + H*", "covered_by": "C6H6*, 3 in the cell, or 1.7 a nm²", "abbreviations": {"C6H6": "benzene, C6H6"}, "face": "Mo(110)", "about": "Part of a network of reactions for the thermal atomic layer deposition of Mo on itself. The slab was cut from the crystal at rev-vdW-DF2's lattice (a = 3.149 Å), and is 6.7 Å thick, with its lowest 50% of atoms held. In rev-vdW-DF2's tests of this slab with Cl, CO and an adatom, a finer k-mesh than the energies' moved an energy of adsorption by up to 0.03 eV (1.5%), a wider cell (where the site was the same) by 0.02 eV (0.8%), and more held layers by 0.02 eV (0.9%), where the percentages are of those energies' mean size. ", "method": "Plane-wave PAW DFT in our DFT code. rev-vdW-DF2 made the structures and vibrations, from starts that learned potentials proposed, and r²SCAN+rVV10, optB88-vdW and RPBE are single points on those structures. optB88-vdW is close kin to rev-vdW-DF2, so their agreement shows little. RPBE has no dispersion, so it binds large fragments too weakly, to the slab and to each other. A star marks what is adsorbed. Energies are electronic, with no zero-point energy unless they say so. PET-MAD ran with D3 dispersion. The slab is Mo100, with its lowest 50 atoms held, in a cell of 1.75 nm² by 22.5 Å, with a dipole correction. Its k-mesh is 2×2 shifted for structures and 3×3 for energies, which are extrapolated from a Gaussian smearing of 0.2 eV. Each energy had a search for lower electronic states. rev-vdW-DF2's also tested for a magnet, and the other methods have spin only where it found one. In a bond or a structure the slab's atoms are marked (s) and the layer's (l), and z is from the slab's highest atom under the layer alone. Atoms count as bonded within 1.22 times the sum of their covalent radii plus 0.1 Å, and hollows of different stacking aren't told apart. Wavenumbers are with the slab held still, so by the reduced mass the stretch of a bond to one of its atoms is too low, by up to about half where that atom is much the lighter. The layer is held still too, so the stretch of a heavy atom's bond to one of its light atoms can be several times too low. The layer's copies are spectators, and whatever the equation names is added to them. Every structure has that same count, which stay whole on the slab but are arranged anew, and its energy is taken against the layer alone, as its own search arranged it, which needn't be the lowest way. What is added can squeeze the spectators into the rest of a small cell, which can cost more than on a wide face at this coverage. Only a metal atom that is added, bare or in a complex, may bond to spectators, and not if one of its ligands is their like. Any other bond to one counts as another species, and so as another step. Whether such a layer would form, or last at a process's temperature, isn't tested here. Each reactant and product is at its lowest found, in a cell of its own with the whole layer.", "the_layer_alone_in_rev-vdW-DF2": {"copies_by_their_bonds": {"C to 1 Mo (×3); C to 2 Mo (×2); C to 3 Mo": 3}}, "search": "The learned potential PET-MAD began 18 scans and 40 guesses with the bonds half made, tried tops in 96 further arrangements of the spectators, and refined the lowest. DFT tried 3 of its lowest paths, and a lower one may exist. Moves between sites, of the spectators too, are taken to be faster than the step.", "known_errors": ["Against 15 barriers of small molecules on Ru, Rh, Ir and NiAl, derived from measurements (three are those of functionals that match molecular beams, one of them RPBE), the mean absolute error was 0.41 eV (46% of the mean size) in rev-vdW-DF2, 0.50 (55%) in r²SCAN+rVV10, 0.35 (39%) in optB88-vdW and 0.16 (18%) in RPBE. On average rev-vdW-DF2 put the 7 from the gas 0.56 eV (77%) too low, the 5 splittings on the surface 0.29 eV (31%) too low and the 3 recombinations 0.28 eV (22%) too high. In rev-vdW-DF2, 29 differences between them of over 0.2 eV (0.87 on average) were 58% off, and 86% had the right sign. So rev-vdW-DF2 missed our pass mark (0.2 eV and 25%, with differences under 50% off and 85% right in sign). RPBE met it. Trends between faces are barely tested. No measured case had a halogen, a precursor or a large ligand, or was on Mo or a silicide.", "That check is of clean faces. Among spectators only two values were checked, water's binding among O on Ru and CO's barrier to burning among O on Rh (with 0.44 of a layer, against the measured 0.5), and the mean absolute error was 0.18 eV (20% of the mean size) in rev-vdW-DF2, 0.33 (37%) in r²SCAN+rVV10, 0.18 (21%) in optB88-vdW and 0.27 (30%) in RPBE. These are too few for a pass.", "A lower arrangement may exist. A fragment that is no step's reactant has seldom had such a start.", "Of 161 random states and tops on covered faces, a search twice as long from another seed found one lower by over 0.1 eV for 29 (18%), by 1.12 eV at most, and only a higher one for 25. It found one for 1 of the 2 that had none.", "In 14 random cases with no spin in the narrower cells, VASP's r²SCAN+rVV10 gave the saddles' heights over their two ends within 0.008 eV of this program's on average (1.0% of their mean size), and 0.04 eV at worst."], "outcome": "The top is a saddle that was converged on DFT's forces, with a negative curvature along its mode. DFT relaxations from its two sides gave the structures before and after it. Those could stop at 0.05 eV/Å, so either may be a shelf and no true minimum.", "top_above_the_reactants_eV": {"covered": {"rev-vdW-DF2": 0.41, "r²SCAN+rVV10": 0.38, "optB88-vdW": 0.44, "RPBE": 0.59, "range": "0.21 eV, 46% of their mean size (0.06 eV without RPBE)"}, "clean": {"rev-vdW-DF2": 0.37, "r²SCAN+rVV10": 0.37, "optB88-vdW": 0.4, "RPBE": 0.54}}, "top_above_the_free_molecule_eV": {"covered": {"rev-vdW-DF2": -0.22, "r²SCAN+rVV10": -0.34, "optB88-vdW": -0.2, "RPBE": 0.48, "range": "0.82 eV, 265% of their mean size (0.14 eV without RPBE)", "signs": "differ, but only by RPBE's"}, "clean": {"rev-vdW-DF2": -0.31, "r²SCAN+rVV10": -0.43, "optB88-vdW": -0.28, "RPBE": 0.25}}, "top_above_the_products_eV": {"covered": {"rev-vdW-DF2": 1.79, "r²SCAN+rVV10": 1.91, "optB88-vdW": 1.83, "RPBE": 1.63, "range": "0.28 eV, 16% of their mean size (0.12 eV without RPBE)"}, "clean": {"rev-vdW-DF2": 1.81, "r²SCAN+rVV10": 1.95, "optB88-vdW": 1.86, "RPBE": 1.71}}, "reaction_energy_eV": {"covered": {"rev-vdW-DF2": -1.38, "r²SCAN+rVV10": -1.53, "optB88-vdW": -1.39, "RPBE": -1.05, "range": "0.48 eV, 36% of their mean size (0.15 eV without RPBE)", "signs": "agree"}, "clean": {"rev-vdW-DF2": -1.43, "r²SCAN+rVV10": -1.58, "optB88-vdW": -1.45, "RPBE": -1.17}}, "rise_of_the_top_from_the_clean_face_eV": {"rev-vdW-DF2": 0.09, "r²SCAN+rVV10": 0.09, "optB88-vdW": 0.08, "RPBE": 0.23, "range": "0.15 eV, 122% of their mean size (0.01 eV without RPBE)", "signs": "agree"}, "rates": {"about": "By transition-state theory, at kT/h over the highest in free energy of the top and the two sides, with no tunnelling, diffusion or count of equivalent paths. Where two fragments meet, a constant is per site, and is to be multiplied by both coverages. The adsorbate's atoms vibrate harmonically on a rigid slab, with imaginary modes and those under 50 cm⁻¹ raised to that, which understates the entropy of what is loosely bound. They leave out the layer's own vibrations and the entropy of its arrangements.", "°C": [200, 300, 400], "forward": {"rev-vdW-DF2_zero_point_change_to_the_top_eV": -0.18, "rev-vdW-DF2_prefactor_over_the_top_at_300_°C_per_s": "2.5e+12", "log10_rate_constant_per_s": {"rev-vdW-DF2": [9.9, 10.4, 10.7], "r²SCAN+rVV10": [10.2, 10.6, 10.9], "optB88-vdW": [9.5, 10.0, 10.4], "RPBE": [8.0, 8.8, 9.3], "range": [2.2, 1.8, 1.6], "range_without_RPBE": [0.7, 0.6, 0.5]}}, "backward": {"rev-vdW-DF2_zero_point_change_to_the_top_eV": -0.07, "rev-vdW-DF2_prefactor_over_the_top_at_300_°C_per_s": "3.2e+13", "log10_rate_constant_per_s": {"rev-vdW-DF2": [-4.9, -1.6, 0.7], "r²SCAN+rVV10": [-6.2, -2.7, -0.2], "optB88-vdW": [-5.4, -2.0, 0.4], "RPBE": [-3.2, -0.3, 1.9], "range": [3.0, 2.4, 2.1], "range_without_RPBE": [1.3, 1.1, 0.9]}}, "from_the_gas": {"about": "Of an ideal gas that is trapped at every collision, and then either leaves or takes this step, on 15 sites a nm². It assumes a free way to where the path begins, which may be a ready hole in the layer, so the real chance may be orders of magnitude lower.", "collisions_per_site_and_s_at_10_Pa": [19000.0, 17000.0, 16000.0], "log10_chance_per_collision_if_the_way_in_is_free": {"rev-vdW-DF2": [-0.1, -0.2, -0.3], "r²SCAN+rVV10": [0.0, 0.0, -0.1], "optB88-vdW": [-0.1, -0.2, -0.4], "RPBE": [-6.6, -5.8, -5.3], "range": [6.6, 5.8, 5.2], "range_without_RPBE": [0.1, 0.2, 0.3]}}}, "in_rev-vdW-DF2": {"apart": {"H2O*": "O to 1 Mo", "H*": "H to 3 Mo", "OH*": "O to 3 Mo"}, "along_the_path": {"before": {"eV_against_the_top_on_the_structures_mesh": -0.33, "parting_O1–H3_Å": 0.99, "bonded": "O to 1 Mo"}, "top": {"eV_against_the_top_on_the_structures_mesh": 0.0, "parting_O1–H3_Å": 1.18, "bonded": "O to 2 Mo"}, "after": {"eV_against_the_top_on_the_structures_mesh": -1.45, "parting_O1–H3_Å": 2.33, "bonded": "O to 2 Mo; H to 2 Mo"}}, "at_the_top": {"bonds_to_the_slab_Å": {"O1–Mo(s)": [2.3, 2.45]}, "own_bonds_Å": {"O1–H2": 0.98, "O1–H3": 1.18}, "bader_charge_e": -0.39, "bader_charges_e": {"O1": -1.16, "H2": 0.54, "H3": 0.22}, "work_function_eV": {"the_layer_alone": 3.73, "with_it": 3.65}, "wavenumbers_cm-1": "1022i 111 182 301 378 567 832 1275 3468", "to_the_nearest_spectators_Å": ["H2–H(l) 2.05", "O1–H(l) 3.03", "O1–H(l) 4.25"], "structure_Å": "O1 0.00 0.00 1.73; H2 0.37 0.31 2.59; H3 -1.05 0.45 1.43; Mo(s) 0.95 -1.00 -0.10; Mo(s) -0.03 1.58 -0.15; H(l) 1.92 1.65 2.60; H(l) -2.07 -2.09 2.47; H(l) 2.11 -3.67 2.12"}}, "notes": ["Some of the clean face's values are from a cell of another width."], "doubts": ["The barrier to getting through the layer from the gas has no estimate here, and may be what limits this step."], "run_times": ["a search for a fragment's layers with the learned potential PET-MAD (172 atoms): 2,164 s on 16 vCPUs (Intel Xeon).", "anneals by molecular dynamics, and relaxations with a learned potential, and not DFT (136 atoms): 90 s on one shared H100.", "relaxations with a learned potential, and not DFT (136 atoms): 2 s on one shared H100.", "rev-vdW-DF2 relaxation of a slab in our DFT code, 4 runs (136 atoms): 226 to 452 s each on 16 vCPUs (AMD EPYC).", "rev-vdW-DF2 single point on a slab in our DFT code, with a search for lower electronic states, 4 runs (136 to 139 atoms): 117 to 1,660 s each on 16 vCPUs (AMD EPYC, Intel Xeon).", "a search for a fragment's poses with the learned potential PET-MAD (103 atoms): 180 s on 16 vCPUs (Intel Xeon).", "a search for a step's saddles with the learned potential PET-MAD, 2 runs (103 to 139 atoms): 1,016 to 1,672 s each on 16 vCPUs (AMD EPYC).", "a search for a fragment's poses among spectators with the learned potential PET-MAD (139 atoms): 363 s on 16 vCPUs (Intel Xeon).", "rev-vdW-DF2 search for a saddle and its ends in our DFT code, with the learned potential PET-MAD choosing the steps (139 atoms): 2,050 s on 16 vCPUs (AMD EPYC).", "r²SCAN+rVV10 single point on a slab in our DFT code, with a search for lower electronic states, 2 runs (136 to 139 atoms): 258 to 662 s each on 16 vCPUs (AMD EPYC, Intel Xeon).", "optB88-vdW single point on a slab in our DFT code, with a search for lower electronic states, 2 runs (136 to 139 atoms): 240 to 295 s each on 16 vCPUs (Intel Xeon).", "RPBE single point on a slab in our DFT code, with a search for lower electronic states, 2 runs (136 to 139 atoms): 91 to 333 s each on 16 vCPUs (AMD EPYC, Intel Xeon).", "rev-vdW-DF2 force constants of an adsorbate by finite differences in our DFT code (139 atoms): 815 s on 16 vCPUs (Intel Xeon)."]}